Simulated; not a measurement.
{"property": "adsorption energy", "adsorbate": "Ru(acac)3", "adsorbate_name": "tris(acetylacetonato)ruthenium", "adsorbate_formula": "C15H21O6Ru", "surface": "bare Co(0001)", "series": ["Adsorption of compounds of Ru on bare Co(0001), changing the ligands", "Adsorption of Ru(acac)3 on the close-packed faces of bare metals, changing the metal", "Adsorption of Ru(acac)3 on the metals, nitrides and oxides that meet in selective deposition, changing the surface"], "definition": "The energy of the slab with one adsorbate, less those of the relaxed clean slab and the free adsorbate, so that a negative one means binding. It has no zero-point, thermal or spin–orbit term.", "method": "Plane-wave PAW DFT, with a dipole correction and Gaussian smearing of 0.2 eV, extrapolated to none. r²SCAN+rVV10 relaxed the slabs at a cutoff of 570 eV with a shifted 2×2 mesh, and their energies are single points with a shifted 3×3 mesh. rev-vdW-DF2 and vdW-DF2 each relaxed the lowest structure and its references again, with no search of its own (so a looser form may be lower in it) and with the slab scaled to its own lattice, at 510 eV (570 for vdW-DF2). The free adsorbate is in a box, at Γ with 0.01 eV of smearing, relaxed from a conformer that the learned potential OrbMol chose. The DFT code's cutoffs are the middle of a smooth edge, and its single points have its search for lower electronic states. Its runs with the adsorbate are spin-polarised, with a free moment.", "slab": "The slab was cut from the bulk crystal, with 4 atomic layers. The lowest 2 are held at the bulk's places. Its pattern was then repeated in a wider cell. Its cell has 112 Co, and one adsorbate on one side, which is 0.68 per nm².", "search": "The learned potential PET-MAD with D3, the learned potential PET-OMat with D3 and another learned potential proposed poses from 320 starts and 128 further moves. DFT took a few steps in 11 trials, and went on to relax 3. The search was for the whole molecule, and didn't look for its reactions, whose products may lie much lower. One of DFT's starts was a structure from a separate study on the same slab. Starts were put in contact, so a barrier may lie between the gas and a structure here.", "known_errors": "Against 16 measured energies of NH₃ and small organic molecules on Cu, Ag, Au and Pt, r²SCAN+rVV10 failed our check. It missed them by 0.22 eV on average (31% of their mean), always binding too strongly, and changes between like cases by 0.22 eV (42%). The other methods' errors in the energies were 11% in rev-vdW-DF2, 34% in vdW-DF2 and 55% in RPBE (4 cases). None of those adsorbates had Ru. Against the RPA on its own structures, on Cu, Ru, Mo and TiN, r²SCAN+rVV10 bound molecules more strongly by 0.42 eV on average (44%, in 38 cases), and atoms and radicals by 0.45 eV (12%, in 17). rev-vdW-DF2 did so by 21% and 13%. In 70 random cases, two searches that were at least as thorough as this one differed by over 0.05 eV in five (by up to 1.2 eV, or about 50%), and in a sixth only one of them found a minimum with the molecule whole. So a lower structure is missed in a few per cent or more. In 25 cases, 1.3 to 2 times the area moved the energy by 0.02 eV on average (1%), and 0.19 at most. On ten metallic faces two more held layers moved CO's and O's energies by 0.06 eV on average (2%), and by 0.13 at most.", "doubts": ["Some of these results are doubtful; see the notes after them."], "adsorption_energy_eV": {"r²SCAN+rVV10": -2.82, "rev-vdW-DF2": -2.4, "vdW-DF2": -1.49}, "agreement": "The 3 functionals agree on the sign. They span 1.33 eV, or 47% of r²SCAN+rVV10's value.", "in_r²SCAN+rVV10": {"geometry": {"about": "A bond here is a distance within 0.4 Å of the sum of two covalent radii, or 0.3 Å with H.", "binding": "Its Ru is bonded to 2 Co of the surface; 3 of its C are each bonded to 1 Co of the surface; 3 of its O are each bonded to 1 Co of the surface; 1 of its C is bonded to 2 Co of the surface; 1 of its O is bonded to 2 Co of the surface. Within the adsorbate 1 Ru–O bond opened.", "bonds_to_the_surface": {"adsorbate Ru (which had bonds to 6 O) to surface Co": {"ang": [2.48, 2.56], "bond_index_ICOBI": [0.31, 0.4]}, "adsorbate C (which had bonds to 2 C and 1 O) to surface Co": {"ang": [2.03, 2.08], "bond_index_ICOBI": [0.39, 0.34]}, "adsorbate O (which had bonds to 1 C and 1 Ru) to surface Co": {"ang": [1.99, 2.02, 2.03, 2.11, 2.23], "bond_index_ICOBI": [0.25, 0.22, 0.18, 0.17, 0.11]}, "adsorbate C (which had bonds to 2 C and 1 H) to surface Co": {"ang": [2.18, 2.21, 2.39], "bond_index_ICOBI": [0.23, 0.19, 0.12]}}, "height_of_its_lowest_O_over_the_outermost_Co_ang": 1.77, "its_most_changed_bonds_free_and_adsorbed_ang": {"Ru–O": [[2.013, 3.497], [1.994, 2.075], [1.995, 2.07], [1.995, 2.057]], "C–O": [[1.281, 1.372], [1.268, 1.352], [1.282, 1.252], [1.277, 1.287]], "C–C": [[1.393, 1.445], [1.406, 1.449], [1.393, 1.434], [1.406, 1.437]]}, "largest_move_in_the_slab_but_for_H_ang": {"Co": 0.24}, "shortest_distance_to_its_periodic_images_ang": 2.24}, "parts_of_the_energy_eV": {"straining_the_slab": 0.79, "straining_the_adsorbate": 4.6, "between_its_periodic_images_without_the_slab": -0.04, "joining_the_two_in_those_shapes": -8.17}, "rVV10's_term_within_the_whole_eV": -1.85, "bader_charges_e": {"net_on_the_adsorbate's_atoms": -1.5, "at_its_closest_bonds_before_and_after": {"adsorbate Ru (which had bonds to 6 O)": [1.73, 1.1], "adsorbate C (which had bonds to 2 C and 1 O)": [0.79, 0.47], "adsorbate O (which had bonds to 1 C and 1 Ru)": [-1.15, -1.21], "adsorbate C (which had bonds to 2 C and 1 H)": [-0.05, -0.18]}}, "dipole_of_the_free_adsorbate_debye": 0.64, "work_function_clean_and_covered_eV": [5.1, 3.43], "d_band_centre_of_the_clean_site_from_the_fermi_level_eV": {"Co": -1.68}, "moments_muB": {"free_adsorbate": 1.0, "clean_slab": 200.29, "slab_with_the_adsorbate": 200.77, "of_which_on_the_adsorbate_by_hirshfeld": 0.14, "sum_of_the_slab's_atoms'_sizes_clean_and_covered": [200.2, 200.7]}, "other_relaxed_structures": [{"binding": "4 of its C are each bonded to 1 Co of the surface; 1 of its O is bonded to 1 Co of the surface; 2 of its O are each bonded to 2 Co of the surface; 1 of its C is bonded to 2 Co of the surface.", "closest_bonds": ["adsorbate C (which had bonds to 2 C and 1 O) to surface Co, 1.99 Å", "adsorbate C (which had bonds to 2 C and 1 O) to surface Co, 1.99 Å"], "energy_from_the_same_zero_eV": -2.34}], "structure": {"about": "In Å, from the slab's nearest atom, with z along the outward normal.", "cell_ang": [[13.035, 0.0, 0.0], [-6.517, 11.288, 0.0], [0.0, 0.0, 30.0]], "adsorbate": ["Ru 1.91 2.77 1.92", "C 2.81 2.45 6.16", "C 2.56 2.03 4.73", "O 2.41 3.00 3.92", "C 2.53 0.67 4.41", "C 2.43 0.10 3.15", "C 2.57 -1.37 2.97", "O 2.24 0.78 2.07", "H 2.92 1.59 6.82", "H 1.98 3.07 6.50", "H 3.71 3.06 6.20", "H 2.67 -0.02 5.23", "H 3.47 -1.59 2.38", "H 1.72 -1.75 2.39", "H 2.63 -1.90 3.92", "C -2.06 3.94 3.18", "C -1.25 2.81 2.61", "O -0.01 2.95 2.68", "C -1.98 1.66 2.16", "C -1.47 0.32 2.15", "C -2.36 -0.77 2.71", "O -0.24 0.01 1.97", "H -3.09 3.94 2.82", "H -2.07 3.83 4.27", "H -1.59 4.89 2.94", "H -3.04 1.72 2.40", "H -2.08 -0.87 3.76", "H -2.15 -1.72 2.22", "H -3.42 -0.54 2.64", "C 5.88 3.46 2.81", "C 4.76 3.77 1.86", "O 3.94 2.69 1.61", "C 4.20 5.10 1.86", "C 2.84 5.59 1.93", "C 2.61 6.86 2.71", "O 1.74 4.81 1.95", "H 5.47 3.34 3.82", "H 6.62 4.25 2.82", "H 6.37 2.52 2.53", "H 4.92 5.84 2.23", "H 3.44 7.56 2.59", "H 1.69 7.35 2.39", "H 2.51 6.61 3.77"], "nearest_atoms_of_the_slab": ["Co 0.00 0.00 0.00", "Co 1.04 4.86 0.06", "Co 2.35 0.77 0.05", "Co 5.22 4.15 -0.08", "Co 3.36 5.75 -0.08", "Co 4.75 1.68 -0.05", "Co -1.88 1.69 -0.02", "Co 2.92 3.21 -0.30", "Co 0.49 2.43 -0.18", "Co 1.45 7.33 -0.19", "Co -2.33 -0.78 -0.20", "Co 1.92 -1.60 -0.21", "Co 5.67 6.52 -0.21", "Co 7.06 2.49 -0.19", "Co 4.27 -0.76 -0.20", "Co 3.78 8.13 -0.23", "Co -4.18 0.85 -0.21", "Co 3.80 -3.18 -0.19", "Co -0.41 -2.39 -0.21", "Co -1.32 4.10 -0.21", "Co -3.67 3.30 -0.21", "Co 7.53 4.90 -0.20", "Co -4.63 -1.56 -0.21", "Co 1.47 -3.99 -0.18", "Co -3.18 5.70 -0.17", "Co -0.85 6.50 -0.18", "Co 6.56 0.06 -0.18", "Co -0.42 8.93 -0.18"]}}, "as_the_other_functionals_relaxed_it": {"rev-vdW-DF2": {"lattice_longer_by_percent": 0.4, "binding": "Its Ru is bonded to 2 Co of the surface; 4 of its C are each bonded to 1 Co of the surface; 3 of its O are each bonded to 1 Co of the surface; 1 of its O is bonded to 2 Co of the surface. Within the adsorbate 1 Ru–O bond opened.", "bond_from_its_Ru_to_Co_ang": 2.48}, "vdW-DF2": {"lattice_longer_by_percent": 3.6, "binding": "Its Ru is bonded to 2 Co of the surface; 3 of its O are each bonded to 1 Co of the surface. Within the adsorbate 1 Ru–O bond opened.", "bond_from_its_Ru_to_Co_ang": 2.52}}, "orbital_levels_from_the_vacuum_eV": {"about": "An empty level within 1.2 eV of the vacuum is left out.", "r²SCAN+rVV10": {"free_adsorbate": {"highest_filled": -4.09, "lowest_empty": -3.24}}}, "notes_on_the_results": {"doubts": ["It counts as whole, but has 1 Ru–O bond stretched by over 18%, and so has gone part of the way to a reaction."]}, "runs_below": "They are those on the slab with its adsorbate, and any that ran out of memory. The references' had like inputs, and are left out with their warnings. The first steps were stopped after six on purpose, which the DFT code can call a failure.", "run_times": ["relaxations with a learned potential, and not DFT (155 atoms): 46 s on one shared H100.", "search for poses with the learned potential PET-MAD-S 1.6.0 and D3 (155 atoms): 3,360 s on 16 vCPUs (AMD EPYC).", "search for poses with the learned potential PET-OMat-S 1.0.0 and D3 (155 atoms): 1,830 s on 16 vCPUs (AMD EPYC).", "r²SCAN+rVV10 first steps from several poses in the DFT code, 3 runs (155 atoms): 2,372 to 4,971 s each on 16 vCPUs (AMD EPYC).", "r²SCAN+rVV10 relaxation, 3 runs (155 atoms): 1,412 to 2,982 s each on 16 vCPUs (AMD EPYC, Intel Xeon).", "r²SCAN+rVV10 single point, 2 runs (155 atoms): 1,017 to 1,548 s each on 32 vCPUs (AMD EPYC).", "rev-vdW-DF2 relaxation (155 atoms): 1,221 s on 16 vCPUs (Intel Xeon).", "rev-vdW-DF2 single point (155 atoms): 445 s on 32 vCPUs (AMD EPYC).", "vdW-DF2 relaxation (155 atoms): 2,943 s on 16 vCPUs (Intel Xeon).", "vdW-DF2 single point (155 atoms): 730 s on 60 vCPUs (AMD EPYC)."]}